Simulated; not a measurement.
{"formula": "AcGaS3", "space_group": "C2/m", "property": "band gap", "method": {"name": "HSE06, without phonons or spin–orbit coupling, but for the values that name the coupling", "program": "dft", "known_error": "In our tests on 150 semiconductors to which it gave 1 to 4 eV, HSE06 missed the measured gap by 0.3 eV on average, and was up to about 1 eV too narrow in ionic ones."}, "notes": ["The change that spin–orbit coupling makes to the gap is from HSE06 made self-consistent with it.", "Coordinates of k are in the reciprocal axes of the conventional cell."], "values": {"band_gap_eV": 2.76, "gap_type": "indirect", "valence_top_at": "zone-boundary point k = (1, 0, 0)", "conduction_bottom_at": "Γ", "least_direct_gap_eV": 2.82, "least_direct_gap_at": "Γ", "band_gap_with_spin_orbit_eV": 2.73, "gap_type_with_spin_orbit": "direct, or nearly so", "least_direct_gap_with_spin_orbit_eV": 2.73}, "structure": {"cell": {"a": 12.078, "b": 9.001, "c": 4.492, "beta": 90.76}, "sites": [["Ga", "4g", 0, 0.1782, 0], ["Ac", "4i", 0.2767, 0, 0.2516], ["S", "4i", 0.1018, 0, 0.7535], ["S", "8j", 0.1338, 0.2999, 0.2464]], "relaxed_in": "r²SCAN+rVV10", "starting_structure": "a calculated one from the Alexandria database"}, "ground_state": {"method": "r²SCAN+rVV10", "program": "dft", "energy_above_hull_meV_per_atom": 2, "band_gap_eV": 2.22, "band_gap_with_spin_orbit_eV": 2.21, "magnetic_order": "none"}, "run_times": {"this_property": ["HSE06 single point with band energies (10 atoms, 45 k-points, bands at 4 k-points): 30 s on 16 vCPUs (Intel Xeon).", "HSE06 single point (10 atoms, 16 k-points): 14 s on 16 vCPUs (Intel Xeon).", "HSE06+SOC single point (10 atoms, 16 k-points): 3.8 min on 32 vCPUs (Intel Xeon).", "Together these used 2.2 vCPU-hours."]}}